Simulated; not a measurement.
{"formula": "ScCo4Al3", "space_group": "P4/mmm", "property": "magnetic moments under pressure", "method": {"name": "r²SCAN, from cells of slightly less and more volume with the shape and atoms relaxed, at 0 K", "program": "dft", "known_error": "In our tests of r²SCAN on three strongly magnetic metals, the net moment's fall with pressure was within 12% of the measured one in two of them, but three times too small in YFe₂, and in 29 crystals whose d ln m/d ln V was 1 or more, another meta-GGA found no magnetic order in half, and typically differed by a factor of two in the rest."}, "notes": ["The remaining notes are on the crystal's structure and ground state.", "r²SCAN puts the magnetic metals Cr, Fe and Co too low in energy beside many of their compounds, so one that has been made can seem unstable, most of all where that element is among its competing phases.", "r²SCAN can give a metal moments that are too large, or that the real one lacks, and can choose the wrong order."], "caution": "The crystal's structure or ground state is in some doubt; see the notes after the results.", "structure": {"cell": {"a": 4.126, "c": 5.802}, "sites": [["Sc", "1a", 0, 0, 0], ["Co", "4i", 0, 0.5, 0.2636], ["Al", "1b", 0, 0, 0.5], ["Al", "1c", 0.5, 0.5, 0], ["Al", "1d", 0.5, 0.5, 0.5]], "relaxed_in": "r²SCAN", "starting_structure": "a calculated one from the Alexandria database"}, "values": {"log_moment_slope_with_log_volume": 4.93, "hydrostatic_bulk_modulus_GPa": 141}, "ground_state": {"method": "r²SCAN", "program": "dft", "energy_above_hull_meV_per_atom": 16, "magnetic_order": "antiferromagnetic"}, "notes_on_the_results": {"notes": ["With 2% less and more volume (steps of 0.02 in ln V), and the shape and atoms relaxed, in the same magnetic order, the pressure changes by +2.97 and −2.68 GPa, which is a bulk modulus of 141 GPa. Each 1% of volume changes a by 0.35% and c by 0.30%.", "The integral of the spin density's size, which is 0.44 μB per atom, changes by −9.88% when squeezed and by +9.86% when stretched, so d ln m/d ln V is 4.93.", "The remaining notes are on the crystal's structure and ground state.", "In its magnetic order, a distortion strains the crystal by up to 1.3%, which is averaged out in the structure that is given."]}, "run_times": {"this_property": ["r²SCAN relaxation in a fixed cell, 6 runs (16 atoms, 432 k-points, spin-polarised): from 24 s (1 step) to 46 s (3 steps) on 16 vCPUs (AMD EPYC), summing to 3.4 min."]}}